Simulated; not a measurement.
{"formula": "Cu4AuBi", "space_group": "F-43m", "property": "Mössbauer parameters", "of": {"nucleus": "197Au"}, "method": {"name": "r²SCAN", "program": "dft", "known_error": "In our tests on ten salts, and no alloy, its splittings missed the measured ones by 0.4 mm/s on average, and by as much where they were small."}, "notes": ["The parameters are for atoms at rest. They are calculated with harder PAW data than usual. Velocities are for the γ ray of 77.3 keV.", "The values leave out spin–orbit coupling."], "values": {"sites": {"Au": {"isomer_shift_mm_per_s": null, "quadrupole_splitting_mm_per_s": 0}}}, "structure": {"cell": {"a": 7.114}, "sites": [["Cu", "16e", 0.6258, 0.6258, 0.6258], ["Au", "4a", 0, 0, 0], ["Bi", "4c", 0.25, 0.25, 0.25]], "relaxed_in": "r²SCAN", "starting_structure": "a calculated one from the Alexandria database"}, "ground_state": {"method": "r²SCAN", "program": "dft", "energy_above_hull_meV_per_atom": 151, "magnetic_order": "none"}, "notes_on_the_results": {"notes": ["At Au the isomer shift comes out as +0.45 mm/s.", "By Löwdin's projections, Au's d orbitals hold 9.75 electrons. These counts move charge from anions to cations, so they compare only between sites with like neighbours, and to about 0.03 electron.", "The isomer shift is against a source in Pt, from the density at the nucleus by a straight line that is fitted to the measured shifts of 12 sites. It misses those by nearly a fifth of their range, so the shift isn't given as a value."]}, "run_times": {"this_property": ["r²SCAN single point with electric field gradients, 2 runs (6 atoms, 800 eV cutoff): 66 s (13×13×13 k-mesh) and 1.7 min (16×16×16 k-mesh) on 4 vCPUs (Intel Xeon).", "r²SCAN single point (6 atoms, 1,024 k-points): 25 s on 4 vCPUs (Intel Xeon).", "Together these used 13 vCPU-minutes."]}}